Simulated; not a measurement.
{"formula": "Cs2AgAt5", "space_group": "Fmmm", "property": "electric field gradients and quadrupole couplings", "method": {"name": "r²SCAN+rVV10", "program": "dft", "known_error": "In our tests on 74 crystals, 83 quadrupole couplings of various elements lay typically 10% from the measured ones, and within 25% four times in five, though small ones can be far off."}, "notes": ["The gradients are for atoms at rest. Vzz is the tensor's principal value of largest size. A coupling is the size of eQVzz/h, for the isotope's tabulated quadrupole moment Q (Stone, IAEA, INDC(NDS)-0833, 2021). A site's number counts its element's sites in the structure's order.", "Spin–orbit coupling is left out, which can move the gradients at and beside At. In our tests it moved some heavy elements' by next to nothing, and Bi's in Bi₂Se₃ by over half.", "We haven't compared a gradient at At1, At2 and At3 with measurement, so the known error doesn't cover it.", "The remaining notes are on the crystal's structure and ground state.", "Nearly all the compounds of At from which the hull is built are copies of like elements' compounds, so a missing competing phase is likelier than usual.", "Spin–orbit coupling, left out unless a result names it, is strong in At. In our r²SCAN tests it raised four astatides' formation energies by 0.2 eV per At atom, lowered KAtF₄'s by as much, and narrowed the astatides' gaps by up to 0.9 eV.", "The ground state's two gaps alone don't show whether spin–orbit coupling has inverted the bands.", "With spin–orbit coupling a gap in r²SCAN+rVV10 is usually too narrow, unless the bands are inverted, so it needn't be nearer the real one than the gap without."], "caution": "Some of these results are doubtful; see the notes after them.", "structure": {"cell": {"a": 9.165, "b": 12.671, "c": 13.466}, "sites": [["Cs", "8f", 0.25, 0.25, 0.25], ["Ag", "4a", 0, 0, 0], ["At", "4b", 0, 0, 0.5], ["At", "8h", 0, 0.2525, 0], ["At", "8i", 0, 0, 0.2037]], "relaxed_in": "r²SCAN+rVV10", "starting_structure": "a guess, made by putting other elements into another crystal's structure, with its cell estimated from like compounds, by learned potentials and a fit to DFT's volumes"}, "values": {"sites": {"Cs": {"Vzz_1e21_V_per_m2": 3.2, "asymmetry": 0.83, "Vzz_axis": "along a", "isotope": "133Cs", "quadrupole_coupling_size_MHz": 0.265, "highest_NQR_line_MHz": 0.053}, "Ag": {"Vzz_1e21_V_per_m2": -14.0, "asymmetry": 0.08}, "At1": {"Vzz_1e21_V_per_m2": 270, "asymmetry": 0.02}, "At2": {"Vzz_1e21_V_per_m2": 147, "asymmetry": 0.11}, "At3": {"Vzz_1e21_V_per_m2": 73.3, "asymmetry": 0.2}}}, "ground_state": {"method": "r²SCAN+rVV10", "program": "dft", "energy_above_hull_meV_per_atom": 44, "magnetic_order": "none"}, "notes_on_the_results": {"notes": ["Where the asymmetry is near 1, Vzz's sign and axis say little.", "The remaining notes are on the crystal's structure and ground state.", "The crystal's relaxation began in space group Fmm2 with 8 atoms in the primitive cell, and ended within 0.03 Å of the higher symmetry of space group Fmmm.", "At its size, the gap in r²SCAN+rVV10 is typically 20 to 40% too narrow, by our tests, and can be under half the real one."]}, "run_times": {"this_property": ["r²SCAN+rVV10 single point with electric field gradients (8 atoms, 105 k-points): 78 s on 4 vCPUs (Intel Xeon)."]}}